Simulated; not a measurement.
{"material": "bilayer MoSSe", "family": "van der Waals bilayers", "design": {"layer": "MoSSe"}, "joint": "bilayer MoSSe", "method": "Two layers in vacuum, at 0 K, with their atoms and lattice relaxed in r²SCAN+rVV10 (PAW, 500 eV, and 700 eV for the lattice). They are also pressed up to 1.2 Å closer and relaxed again, and the lower minimum is kept. Stiffnesses are those between the layers' centres of mass, with each plane of atoms free to move as a whole, and that for shear is the mean of two directions. The parted layers keep the joint's lattice. Where a crystal has two unlike gaps that alternate, only one is calculated. Band gaps are found on a k-mesh, where any spin–orbit shift is r²SCAN's, and any shift to HSE06 is interpolated from a mesh that may be coarser. Energies and forces have no spin–orbit coupling or dipole correction. No other stacking, magnetic order or charge-density wave is sought.", "check_against_measurements": {"summary": "Against the shear modes of few-layer graphene, hBN and 18 stacks of chalcogenides, measured by Raman scattering or pump and probe, the mean shear stiffness was 38% off in a change between two of them, and it met the check's bar only without Bi₂Te₃ (Zhao et al., 2014), which had been set aside beforehand. It was too low in every case, and by 26 to 62% in the tellurides, among them MnBi₂Te₄ (Bartram et al., 2022), the only magnet or ternary, and one crystal's softer direction was threefold off (Froehlicher et al., 2017). Against breathing modes the normal stiffness was too low in 17 of 20 crystals, and most of its error is from Bi₂Te₃ and MnBi₂Te₄, whose measurements others contradict. The gap was 0.15 Å wider on average than 26 bulk crystals' (Crystallography Open Database), or 0.08 Å without the four whose outermost atoms are pnictogens. The work of separation missed its bar, and at 0.19 J/m² off in a change did no better than predicting none.", "properties": {"shear stiffness": {"bar": "met", "least_change_taken_as_resolved": "40%"}, "normal stiffness": {"bar": "missed, with an error in a change of 76% on all 20 crystals, against a bar of 28%, and 104% for predicting no change", "least_change_taken_as_resolved": "80%"}, "gap between the layers": {"bar": "missed, with an error in a change of 0.33 Å, against a bar of 0.15, and 0.64 for predicting no change", "least_change_taken_as_resolved": "0.35 Å"}}, "failed": {"work of separation": "an error in a change of 0.19 J/m², against a bar of 0.10 and 0.19 for predicting no change"}}, "start": "The layers began as those of MoS₂ lie, with their elements replaced. Their gap began at 3.11 Å. Once relaxed, they were pressed 1.2 Å closer and relaxed again, which led to the same energy, within 0.002 J/m².", "spins": "The calculation has no spin polarisation.", "k_mesh": [19, 19], "values": {"normal_stiffness_GPa_per_nm": 73.0, "breathing_mode_per_cm": 33.0, "breathing_mode_share_of_rigid_motion": 1.0, "shear_stiffness_GPa_per_nm": 23.8, "shear_modes_per_cm": [18.8, 18.8], "gap_between_outermost_nuclei_angstrom": 3.182, "nearest_atoms": "Se–S", "nearest_distance_angstrom": 3.69, "work_of_separation_J_per_m2": 0.355, "rigid_pull_angstrom_and_J_per_m2": [[-0.364, 0.0743], [-0.184, 0.0155], [-0.004, 0.0], [0.176, 0.0095], [0.356, 0.0321], [0.536, 0.0605], [0.716, 0.0904], [0.896, 0.1193], [1.076, 0.1461]], "one_layer_as_it_lies_in_the_joint": {"method": "HSE06 plus r²SCAN's spin–orbit shift", "band_gap_eV": 1.95}, "bilayer": {"method": "HSE06 plus r²SCAN's spin–orbit shift", "band_gap_eV": 1.18}}, "structure_before_relaxing": {"lattice_angstrom": [[3.2482, 0.0, 0.0], [-1.6241, 2.813, 0.0], [0.0, 0.0, 25.92]], "symbols": ["Mo", "Se", "S", "Mo", "S", "Se"], "positions_angstrom": [[0.0, 1.875, 9.802], [1.624, 0.938, 11.406], [1.624, 0.938, 8.198], [1.624, 0.938, 16.118], [0.0, 1.875, 14.514], [0.0, 1.875, 17.722]], "layer": [0, 0, 0, 1, 1, 1]}, "structure": {"lattice_angstrom": [[3.2367, 0.0, 0.0], [-1.6183, 2.8031, 0.0], [0.0, 0.0, 25.92]], "symbols": ["Mo", "Se", "S", "Mo", "S", "Se"], "positions_angstrom": [[0.0, 1.869, 9.679], [1.618, 0.934, 11.371], [1.618, 0.934, 8.156], [1.618, 0.934, 16.077], [0.0, 1.869, 14.553], [0.0, 1.869, 17.768]], "layer": [0, 0, 0, 1, 1, 1]}, "run_times": ["r²SCAN+rVV10 relaxation of the lattice in the DFT code, 2 runs (6 atoms): 146 to 168 s each on 4 vCPUs (AMD EPYC).", "r²SCAN+rVV10 relaxation, 3 runs (3 to 6 atoms): 11 to 27 s each on 4 vCPUs (AMD EPYC).", "r²SCAN+rVV10 single points, 6 runs (6 atoms): 47 to 289 s each on 4 vCPUs (AMD EPYC).", "r²SCAN+rVV10 band edges, 4 runs (3 to 6 atoms): 3 to 10 s each on 16 vCPUs (AMD EPYC).", "r²SCAN spin–orbit band edges, 2 runs (3 to 6 atoms): 7 to 21 s each on 16 vCPUs (AMD EPYC).", "HSE06 band edges, 2 runs (3 to 6 atoms): 6 to 10 s each on 16 vCPUs (AMD EPYC)."]}